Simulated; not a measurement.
{"formula": "Al2Se3", "space_group": "P2_1/c", "property": "Bader charges", "method": {"name": "r²SCAN+rVV10, with Bader's analysis of the density", "program": "our DFT code", "known_error": "In our tests on over 100 crystals, our DFT code's and VASP's mean charges of an element differed by 0.01 e in the median, and by about 0.3 e at most, in perchlorates, where our DFT code's match a calculation with all the electrons."}, "notes": ["Sites are numbered by element in the order of the structure's list, and are given only where an element's atoms differ by 0.05 e or more.", "A Bader charge is not an oxidation state: in a salt it's usually smaller, and in an alloy it also counts how the atoms share the space.", "Our own script averages the atoms' charges, and gives any maximum of the density on a bond between two like atoms of a non-metal or metalloid to those atoms.", "The remaining notes are on the crystal's structure and ground state.", "The gap in r²SCAN+rVV10 is typically 20 to 30% too narrow, by our tests."], "caution": "The crystal's structure or ground state is in some doubt; see the notes after the results.", "structure": {"cell": {"a": 6.651, "b": 11.991, "c": 13.11, "beta": 90.26}, "sites": [["Al", "4e", 0.0688, 0.0707, 0.3181], ["Al", "4e", 0.0831, 0.747, 0.812], ["Al", "4e", 0.4197, 0.0916, 0.6958], ["Al", "4e", 0.4298, 0.0927, 0.1725], ["Se", "4e", 0.0749, 0.0813, 0.1306], ["Se", "4e", 0.0811, 0.7387, 0.1355], ["Se", "4e", 0.0919, 0.0918, 0.6093], ["Se", "4e", 0.4131, 0.7414, 0.8951], ["Se", "4e", 0.4165, 0.075, 0.8724], ["Se", "4e", 0.4234, 0.0809, 0.3602]], "relaxed_in": "r²SCAN+rVV10", "starting_structure": "a guess, made by putting other elements into another crystal's structure, and relaxing or resizing it with learned potentials"}, "values": {"mean_charges_e": {"Al": 2.22, "Se": -1.48}, "charges_of_unlike_sites_e": {"Se1": -1.5, "Se2": -1.43, "Se3": -1.51, "Se4": -1.5, "Se5": -1.42, "Se6": -1.51}, "mean_basin_volumes_Å3": {"Al": 6.2, "Se": 39.4}}, "ground_state": {"method": "r²SCAN+rVV10", "program": "our DFT code", "energy_above_hull_meV_per_atom": 18, "magnetic_order": "none"}, "notes_on_the_results": {"notes": ["The remaining notes are on the crystal's structure and ground state.", "The crystal lies 18 meV per atom above another structure of this formula, one built by analogy with a form of GaCrSe₃, in space group Pnma.", "Another structure of this formula, a measured one (COD 2310488) in space group Cc, lies 12 meV per atom below the crystal."]}, "run_times": {"this_property": ["Our DFT code, r²SCAN+rVV10 single point with Bader charges (40 atoms, 54 k-points): 1.8 min on 16 vCPUs (Intel Xeon)."]}}